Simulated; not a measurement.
{"formula": "Sr2CoPdN", "space_group": "P4/mmm", "property": "plasma frequency and Fermi velocity", "method": {"name": "r²SCAN", "program": "The DFT code and BoltzTraP2 26.3.1", "known_error": "In our tests on 28 metals, its plasma frequencies missed the measured ones by 13% in the median and were mostly too high, most of all in the magnets Fe and FeSn, at 1.7 and 2.6 times the measured."}, "notes": ["BoltzTraP2 interpolated the bands from 2908 irreducible k-points. The sums over the Fermi surface are at 300 K, without spin–orbit coupling. The plasma frequency is Drude's, unscreened. All electrons are taken to have one mean free path λ, which isn't calculated. Correlations that make electrons heavier are left out.", "These are the figures of the magnetic order that is given, and can change much with that order.", "The remaining notes are on the crystal's structure and ground state.", "r²SCAN can give a metal moments that are too large, or that the real one lacks, and can choose the wrong order."], "caution": "Some of these results are doubtful; see the notes after them.", "values": {"plasma_frequency_eV": 1.24, "rms_fermi_velocity_1e5_m_per_s": 2.65, "resistivity_times_mean_free_path_1e-16_ohm_m2": 96.7, "lowest_plasma_frequency_eV": 0.95, "highest_plasma_frequency_eV": 1.68, "resistivity_times_mean_free_path_along_best_axis_1e-16_ohm_m2": 52.7, "resistivity_times_mean_free_path_along_worst_axis_1e-16_ohm_m2": 166}, "structure": {"cell": {"a": 5.36, "c": 3.562}, "sites": [["Sr", "2e", 0, 0.5, 0.5], ["Co", "1a", 0, 0, 0], ["Pd", "1c", 0.5, 0.5, 0], ["N", "1b", 0, 0, 0.5]], "relaxed_in": "r²SCAN", "starting_structure": "a calculated one from the Alexandria database"}, "ground_state": {"method": "r²SCAN", "program": "dft", "energy_above_hull_meV_per_atom": 39, "magnetic_order": "antiferromagnetic"}, "notes_on_the_results": {"notes": ["The plasma frequency is 0.95 eV in the ab plane and 1.68 along c, with a root mean square of 1.24. On their own k-mesh, these sums have 0.17 states per eV and atom at the Fermi level.", "The resistivity times λ is 166 × 10⁻¹⁶ Ω m² in the ab plane and 52.7 along c, with a harmonic mean of 96.7.", "In this method it has few carriers, whose number rests on a slight overlap of the bands, so these figures are only rough.", "The remaining notes are on the crystal's structure and ground state.", "The ground state's bands, in r²SCAN, touch or overlap only slightly, and that functional can close a real gap."]}, "run_times": {"this_property": ["r²SCAN single point with band energies, 13 runs (10 atoms, 504 k-points, spin-polarised): from 19 s (bands at 72 k-points) to 55 s (bands at 727 k-points) on 16 vCPUs (AMD EPYC), summing to 7.6 min.", "BoltzTraP2, band interpolation and Boltzmann transport, 5 runs (10 atoms, 10 bands): from 5 s (72 irreducible k-points) to 74 s (2,908 irreducible k-points) on 4 vCPUs (AMD EPYC), summing to 1.7 min.", "Together these used 2.1 vCPU-hours."]}}